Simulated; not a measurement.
{"formula": "C18H13FO2", "space_group": "P2_1", "property": "band gap", "method": {"name": "HSE06, without phonons or spin–orbit coupling, but for the values that name the coupling", "program": "dft", "known_error": ""}, "structure": {"cell": {"a": 9.014, "b": 6.147, "c": 11.929, "beta": 104.12}, "sites": [["C", "2a", 0.0122, -0.0252, 0.3286], ["C", "2a", 0.0417, 0.0713, 0.2313], ["C", "2a", 0.081, 0.0561, 0.4378], ["C", "2a", 0.1417, 0.2489, 0.2423], ["C", "2a", 0.17, 0.3445, 0.1356], ["C", "2a", 0.1808, 0.2323, 0.4496], ["C", "2a", 0.2115, 0.3286, 0.3525], ["C", "2a", 0.2357, 0.8209, 0.9983], ["C", "2a", 0.2378, 0.9071, 0.892], ["C", "2a", 0.2875, 0.5247, 0.1465], ["C", "2a", 0.3009, 0.6164, 0.0329], ["C", "2a", 0.3085, 0.7909, 0.816], ["C", "2a", 0.3124, 0.8731, 0.7065], ["C", "2a", 0.3708, 0.5, 0.9615], ["C", "2a", 0.3752, 0.584, 0.8522], ["C", "2a", 0.3795, 0.7575, 0.6332], ["C", "2a", 0.4432, 0.4668, 0.7757], ["C", "2a", 0.4441, 0.555, 0.6709], ["H", "2a", -0.0134, 0.0132, 0.1454], ["H", "2a", 0.0655, 0.3375, 0.6816], ["H", "2a", 0.0568, -0.0185, 0.5138], ["H", "2a", 0.1448, 0.1761, 0.918], ["H", "2a", 0.1789, 0.9094, 0.0543], ["H", "2a", 0.2345, 0.2958, 0.5345], ["H", "2a", 0.2591, 0.6526, 0.2017], ["H", "2a", 0.2898, 0.4651, 0.3634], ["H", "2a", 0.2621, 0.031, 0.6811], ["H", "2a", 0.3967, 0.455, 0.1948], ["H", "2a", 0.3837, 0.8189, 0.549], ["H", "2a", 0.4211, 0.3419, 0.9872], ["H", "2a", 0.4923, 0.3081, 0.8001], ["O", "2a", 0.1016, 0.274, 0.0409], ["O", "2a", 0.1716, 0.0986, 0.8537], ["F", "2a", 0.4905, 0.9409, 0.4017]], "relaxed_in": "r²SCAN+rVV10", "starting_structure": "a measured one from the Crystallography Open Database"}, "values": {"band_gap_eV": 2.84, "gap_type": "direct", "valence_top_at": "Γ", "conduction_bottom_at": "Γ", "least_direct_gap_eV": 2.84, "band_gap_with_spin_orbit_eV": 2.84}, "ground_state": {"method": "r²SCAN+rVV10", "program": "dft", "energy_above_hull_meV_per_atom": 197, "band_gap_eV": 2.07, "magnetic_order": "none"}, "notes_on_the_results": {"notes": ["Spin–orbit coupling doesn't change the gap in r²SCAN on this structure, and so is taken not to change HSE06's.", "The remaining notes are on the crystal's structure and ground state.", "Its volume ends 6% smaller than in the measured structure from which it began. The calculation leaves out thermal and zero-point expansion."]}, "run_times": {"this_property": ["HSE06 single point with band energies (68 atoms, 18 k-points, bands at 6 k-points): 78 s on 32 vCPUs (Intel Xeon).", "r²SCAN single point, 2 runs (68 atoms): 15 s (18 k-points) and 32 s (60 k-points) on 16 vCPUs (Intel Xeon).", "r²SCAN single point with band energies, 2 runs (68 atoms, 18 k-points): 14 s (bands at 5 k-points) and 40 s (bands at 55 k-points) on 16 vCPUs (Intel Xeon).", "r²SCAN+SOC single point with band energies (68 atoms, 18 k-points, with a search for the band edges over many further k-points): 5.1 min on 16 vCPUs (Intel Xeon).", "Together these used 2.5 vCPU-hours.", "Of these, the runs added for a study of the band edges with spin–orbit coupling (methods run: r²SCAN, r²SCAN+SOC) used 1.8 vCPU-hours.", "A calculation may also rest on runs that weren't added for it."]}}